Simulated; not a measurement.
{"formula": "Au2InGa3", "space_group": "P-4m2", "property": "optical response and colour of a metal", "method": {"name": "r²SCAN", "program": "dft", "known_error": "In our tests on 21 metals, its reflectance near 633 nm missed the measured one by 4 percentage points in the median, but by 19 to 28 in copper, TiN and AuAl₂, and in an earlier test by 38 in VN."}, "notes": ["The spectrum is that of independent particles, without local fields or spin–orbit coupling. The free electrons' damping isn't calculated, but taken as 0.1 eV. The transitions between bands are smeared by 0.1 eV, and their lifetimes, which would smooth peaks and dips, are left out.", "A reflectance is a flat surface's at normal incidence, and the colour is that of its mirror reflection in daylight. They and ε are means over polarisations. The film is free-standing and has that mean ε, and the sunlight is AM1.5G. The sphere is far smaller than the wavelength, and a value for a range is a mean over photon energy. The dip is the lowest clear local minimum from 390 to 750 nm, and its place is only rough.", "r²SCAN puts the filled d bands of Au too high, so any transitions from them begin too low, in a true metal by some tenths of an eV.", "The lowest plasmon is taken as the first energy at which ε₁ rises through zero with an ε₂ under 2, or under 5 if that zero is sharp. The strongest peak of energy loss can lie far higher. Over 8 eV ε₁ often grazes zero, so the plasmon can be many eV wide, and another zero could have counted. Its energy hasn't been tested against measurement."], "structure": {"cell": {"a": 4.389, "c": 6.297}, "sites": [["Au", "2g", 0, 0.5, 0.2657], ["In", "1a", 0, 0, 0], ["Ga", "1b", 0.5, 0.5, 0], ["Ga", "1c", 0.5, 0.5, 0.5], ["Ga", "1d", 0, 0, 0.5]], "relaxed_in": "r²SCAN", "starting_structure": "a calculated one from the Open Quantum Materials Database"}, "values": {"unscreened_plasma_energy_of_free_electrons_eV": 7.35, "polarisation_of_plasmon_and_onset": "none, as they are those of the mean ε", "lowest_plasmon_eV": 13.62, "interband_onset_eV": null, "reflectance_percent": {"450 nm": 76, "550 nm": 68, "633 nm": 63, "650 nm": 62}, "permittivity_at_633_nm": {"ε1": -5.4, "ε2": 28}, "dip_in_reflectance": {"wavelength_nm": 690, "reflectance_percent": 60}, "interband_ε2": {"0.5 eV": 69, "0.75 eV": 43, "1 eV": 32, "1.25 eV": 23, "1.5 eV": 19, "2 eV": 29, "3 eV": 10, "5 eV": 3.9}, "plasmonic_quality_−ε1/ε2_at_633_nm": 0.19, "colour_CIELAB": {"L*": 86, "a*": -1, "b*": -6, "C*": 6}, "sunlight_absorbed_by_an_opaque_piece_percent": 25, "daylight_through_a_10_nm_film_percent": 13, "width_of_hyperbolic_range_eV": 0.0, "absorption_of_a_small_sphere_in_water_um2_per_um3": {"400 to 700 nm": 9.0, "700 to 1350 nm": 4.0}, "mean_interband_ε2_from_800_to_2500_nm": 34}, "ground_state": {"method": "r²SCAN", "program": "dft", "energy_above_hull_meV_per_atom": 23, "magnetic_order": "none"}, "notes_on_the_results": {"notes": ["The free electrons' plasma energy is 7.35 eV (7.3 across c and 7.4 along c). With the transitions between bands, the lowest plasmon lies at 13.62 eV, where the mean ε₁ rises through zero and ε₂, with the free electrons' part, is 0.91.", "Up to 8 eV, the mean ε₂ of the transitions between bands has local peaks of 29 at 2.1 eV and 4.4 at 5.3 eV. It is already over 1 at 0.3 eV, the lowest energy that is looked at, so no onset is given. A clear window, in which it stays under 1 just above the plasmon, is looked for only where the plasmon lies under 5 eV.", "At 633 nm, depending on the polarisation, it reflects 62% across c and 64% along c, a contrast of 2 points.", "Between 0.5 and 5 eV, a small sphere of it in water absorbs with its most prominent peak at 4.68 eV, where its cross-section for each volume is 140 μm² per μm³ and ε is −3.3 + 3.6i. The sphere's plasmon needs ε₁ near −3.5 and a small ε₂."]}, "run_times": {"this_property": ["r²SCAN single point with independent-particle optics (6 atoms, 490 k-points, 245-point k-mesh for the optics, 83 bands, k·p interpolation between the k-points): 55 s on 4 vCPUs (AMD EPYC)."]}}